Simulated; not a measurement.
{"formula": "Tb5Ir4Ge10", "space_group": "P4/mbm", "property": "electric field gradients and quadrupole couplings", "method": {"name": "r²SCAN", "program": "our DFT code", "known_error": "These runs use's own PAW data, which differ from the ground state's."}, "notes": ["The gradients are for atoms at rest. Vzz is the tensor's principal value of largest size. A coupling is the size of eQVzz/h, for the isotope's tabulated quadrupole moment Q (Stone, IAEA, INDC(NDS)-0833, 2021). A site's number counts its element's sites in the structure's order.", "Spin–orbit coupling is left out, which can move the gradients at and beside Ir. In our tests it moved some heavy elements' by next to nothing, and Bi's in Bi₂Se₃ by over half.", "In our tests on five metals of lanthanides with 4f in the core, each relaxed in both codes, our DFT code's and VASP's gradients at atoms other than the lanthanide and Pt differed by up to a quarter, and small ones and their asymmetries by more.", "Any hyperfine field from the 4f moments of Tb is left out.", "The remaining notes are on the crystal's structure and ground state.", "Tb is calculated as trivalent, with its 4f electrons held in the core, so their moment and levels are left out. Its PAW file is pslibrary's, regenerated with an added f projector that was set by agreement with VASP.", "The ground state's values with spin–orbit coupling are our DFT code's without it, plus the changes that VASP finds in r²SCAN, since our DFT code can't add it with our PAW files that hold 4f electrons in the core."], "caution": "Some of these results are doubtful; see the notes after them.", "values": {"sites": {"Tb1": {"Vzz_1e21_V_per_m2": null}, "Tb2": {"Vzz_1e21_V_per_m2": null}, "Tb3": {"Vzz_1e21_V_per_m2": null}, "Ir": {"Vzz_1e21_V_per_m2": -8.84, "asymmetry": 0.92, "Vzz_axis": "at right angles to c", "isotope": "191Ir", "quadrupole_coupling_size_MHz": 174, "highest_NQR_line_MHz": 98.8}, "Ge1": {"Vzz_1e21_V_per_m2": -4.93, "asymmetry": 0.55, "isotope": "73Ge", "quadrupole_coupling_size_MHz": 23.4, "highest_NQR_line_MHz": 3.8}, "Ge2": {"Vzz_1e21_V_per_m2": -11.3, "asymmetry": 0.14, "isotope": "73Ge", "quadrupole_coupling_size_MHz": 53.3, "highest_NQR_line_MHz": 8.87}, "Ge3": {"Vzz_1e21_V_per_m2": 16.8, "asymmetry": 0.38, "isotope": "73Ge", "quadrupole_coupling_size_MHz": 79.7, "highest_NQR_line_MHz": 13.1}}}, "structure": {"cell": {"a": 12.97, "c": 4.332}, "sites": [["Tb", "2a", 0, 0, 0], ["Tb", "4h", 0.1148, 0.6148, 0.5], ["Tb", "4h", 0.326, 0.826, 0.5], ["Ir", "8i", 0.0202, 0.2452, 0], ["Ge", "4g", 0.4327, 0.9327, 0], ["Ge", "8i", 0.1635, 0.7993, 0], ["Ge", "8j", 0.0046, 0.157, 0.5]], "relaxed_in": "r²SCAN", "starting_structure": "a calculated one from the Materials Project"}, "ground_state": {"method": "r²SCAN", "program": "our DFT code", "energy_above_hull_meV_per_atom": 8, "magnetic_order_without_4f_moments": "none"}, "notes_on_the_results": {"notes": ["In 10²¹ V/m², Vzz comes out as +9.91 (asymmetry 0.00) at Tb1, −6.0 (asymmetry 0.72) at Tb2 and +8.82 (asymmetry 0.16) at Tb3. That isn't given as a value, since the 4f electrons are frozen as a round shell, which leaves out their own gradient.", "By Löwdin's projections in our DFT code, Ir's d orbitals hold 8.08 electrons, and dxy + dx²−y² − (dxz + dyz)/2 − dz² is −0.06, with z along the axis of Vzz. These counts move charge from anions to cations, so they compare only between sites with like neighbours, and to about 0.03 electron. A positive imbalance makes Vzz more positive, but uneven p orbitals, which aren't counted, often outweigh it.", "The gradient at Ir is less sure than the known error says.", "At Ge1, Ge2 and Ge3, a coarser mesh of k-points may change the gradient by up to a quarter, or by 0.04 × 10²¹ V/m² where it is small.", "Where the asymmetry is near 1, Vzz's sign and axis say little."]}, "run_times": {"this_property": ["Our DFT code, r²SCAN single point with electric field gradients (38 atoms, 144 k-points): 2.2 min on 4 vCPUs (Intel Xeon).", "Our DFT code, r²SCAN single point with electric field gradients on a coarser k-mesh as a check (38 atoms, 80 k-points): 2.5 min on 4 vCPUs (Intel Xeon).", "Our DFT code, r²SCAN single point (38 atoms, 126 k-points): 97 s on 16 vCPUs (Intel Xeon).", "Together these used 45 vCPU-minutes."]}}